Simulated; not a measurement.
{"material": "amorphous Ge₉Te₆₃Se₂₈", "family": "selector and phase-change alloys", "design": {"base": "Te", "second": "Ge", "second_percent": 9, "third": "Se", "third_percent": 28, "fourth": null, "fourth_percent": 0}, "nominal_atomic_percent": {"Ge": 9.0, "Se": 28.0, "Te": 63.0}, "method": "One cell of this glass, which learned potentials quenched from the melt and DFT then relaxed. One cell's values scatter about the glass's. The melts were cooled under a load, which was chosen to bring six trial glasses near their measured densities. So fast a quench leaves more disorder than a real glass has, and the composition may really crystallise or unmix. VASP then calculated the cells in r²SCAN+rVV10 at one k-point, without spin. A cell counts as relaxed if no force is over 0.15 eV/Å. A learned potential proposes how the ions follow a strain or a field, and directions in which it slides are pinned. That can leave one cell's modulus a fifth too high. The moduli are Voigt's averages, an upper bound. Neighbours are counted within 0.4 Å of the sum of their covalent radii but not across four-membered rings, and their means are over the atoms. The mean bond length averages each kind of bond's median. The formation energy is from the elements' crystals and molecules, whose runs had their own cutoff and k-meshes, with no correction. The electrons' responses are plain r²SCAN's. The spectrum is of independent electrons on a finer mesh, with the empty bands raised by HSE06's shift. Tauc's line is fitted where α is 100,000 to 400,000 per cm. The index is at 1550 nm, from that spectrum alone. The index leaves out the defects' absorption, below the Tauc gap or under 0.25 eV in r²SCAN. A nearly gapless cell's index can be a fifth from the others'.", "check_against_measurements": {"summary": "Against measurements on chalcogenide films and glasses, this method's mean error, and its root-mean-square error in a change, were: density 3% low and 4% (32 cases, and 1 with no value); Young's modulus 14% low and 20% (32 cases); index 7% high and 11% (18 cases); dielectric constant κ 4% high and 24% (8 cases, and 2 with no value); Tauc gap 22% low and 29% (27 cases). Over amorphous materials of all sorts, they were 1% high and 2% for 50 bond lengths, and 1% high and 13% for 53 coordination numbers. Between like materials the Tauc gap did no better than predicting no change. There were too few cases to judge dielectric constant κ. No formation energy or thermal conductivity was compared.", "properties": {"density": {"bar": "met", "least_change_taken_as_resolved": "10%"}, "Young's modulus": {"bar": "missed, with an error in a change of 20%, against a bar of 13% and 44% for predicting no change", "least_change_taken_as_resolved": "22%"}, "refractive index": {"bar": "missed, with an error in a change of 11%, against a bar of 3.5% and 22% for predicting no change", "least_change_taken_as_resolved": "13%"}, "mean bond length": {"bar": "missed, with an error in a change of 2.7% among films, against a bar of 2% and 22% for predicting no change", "least_change_taken_as_resolved": "4%"}, "mean coordination number": {"bar": "missed, with an error in a change of 13% (15% among films), against a bar of 10% and 69% for predicting no change", "least_change_taken_as_resolved": "17%"}}, "failed": {"Tauc gap, between like materials": "an error in a change of 29%, against a bar of 9% and 24% for predicting no change"}}, "atoms_in_the_cell": {"Ge": 9, "Se": 28, "Te": 63}, "density_g_per_cm3": 5.205, "youngs_modulus_gpa": 18.814, "mean_coordination": 2.32, "mean_bond_length_angstrom": 2.657, "formation_energy_ev_per_atom": 0.031, "bulk_modulus_gpa": 13.667, "shear_modulus_gpa": 7.404, "failures": [], "structure_from_the_learned_potential": {"cubic_cell_side_angstrom": 15.079, "positions_angstrom": {"Ge": [[4.339, 5.745, 9.776], [4.982, 10.795, 4.734], [4.015, 7.979, 12.629], [11.424, 11.959, 13.647], [2.955, 4.478, 12.771], [4.041, 7.949, 3.968], [0.309, 10.743, 2.288], [5.311, 2.508, 10.952], [4.046, 5.521, 2.16]], "Se": [[1.291, 2.851, 13.432], [3.278, 9.401, 5.653], [3.92, 7.236, 8.024], [14.199, 5.321, 5.26], [0.221, 9.229, 4.107], [4.732, 5.721, 4.479], [12.132, 9.83, 12.783], [2.502, 10.553, 1.318], [5.24, 9.249, 14.219], [14.114, 10.534, 11.777], [5.115, 3.551, 13.074], [7.195, 1.102, 11.173], [0.033, 13.0, 3.002], [5.715, 9.336, 2.987], [4.148, 12.882, 3.95], [5.734, 3.953, 9.095], [2.465, 7.333, 2.295], [3.275, 1.352, 10.539], [5.693, 6.871, 11.365], [14.399, 1.128, 1.7], [2.965, 3.539, 1.629], [2.769, 6.472, 14.034], [9.552, 11.4, 15.009], [13.578, 4.281, 10.973], [13.813, 10.191, 0.623], [6.716, 10.934, 6.326], [2.271, 4.941, 10.554], [5.89, 6.008, 0.771]], "Te": [[11.215, 14.552, 5.419], [10.902, 8.214, 6.973], [1.179, 4.198, 3.616], [8.401, 10.6, 9.392], [2.972, 14.684, 1.117], [9.744, 11.235, 3.545], [4.431, 0.722, 7.008], [7.802, 1.497, 7.565], [1.724, 6.324, 6.882], [5.323, 1.313, 4.104], [7.726, 2.594, 5.006], [13.93, 3.568, 1.697], [3.314, 13.231, 7.809], [1.734, 13.015, 5.029], [14.87, 7.601, 8.469], [0.754, 9.724, 13.548], [8.736, 7.238, 8.54], [6.321, 1.945, 1.398], [8.886, 2.308, 14.235], [14.55, 4.43, 14.186], [1.121, 1.543, 4.438], [8.711, 0.079, 2.187], [10.594, 5.683, 3.243], [12.441, 11.787, 8.84], [10.878, 2.816, 12.418], [10.499, 2.413, 1.649], [10.425, 13.45, 11.739], [11.982, 9.117, 9.366], [8.628, 13.365, 8.836], [13.156, 6.872, 3.531], [5.839, 11.377, 12.8], [7.707, 4.473, 1.782], [6.122, 13.82, 10.604], [14.895, 2.13, 10.214], [11.188, 13.49, 2.747], [13.551, 13.029, 14.73], [5.527, 14.157, 0.238], [12.962, 10.3, 5.058], [12.974, 5.632, 8.869], [14.128, 14.414, 7.215], [10.577, 11.704, 6.246], [2.426, 9.354, 11.167], [10.711, 1.74, 8.003], [10.637, 3.769, 5.978], [2.068, 12.456, 14.76], [12.835, 15.011, 11.017], [1.043, 13.938, 9.202], [6.882, 12.723, 2.241], [9.437, 4.532, 10.794], [8.448, 7.517, 13.609], [9.133, 14.419, 14.433], [7.297, 6.69, 6.183], [14.632, 11.35, 7.058], [5.717, 10.58, 10.148], [7.108, 13.555, 6.457], [13.29, 0.581, 13.696], [12.123, 2.177, 4.23], [10.5, 6.837, 11.807], [8.756, 7.684, 4.099], [2.197, 2.273, 6.946], [9.839, 8.774, 0.472], [13.775, 2.21, 7.645], [3.666, 14.362, 11.988]]}}, "structure_relaxed_by_dft": {"cubic_cell_side_angstrom": 15.152, "positions_angstrom": {"Ge": [[4.228, 5.776, 9.743], [5.022, 10.964, 4.705], [3.891, 8.034, 12.631], [11.499, 11.937, 13.652], [2.963, 4.5, 12.82], [4.065, 8.115, 3.909], [0.328, 10.932, 2.391], [5.315, 2.564, 10.989], [4.081, 5.673, 2.1]], "Se": [[1.294, 2.873, 13.486], [3.279, 9.578, 5.58], [3.771, 7.25, 7.981], [14.301, 5.138, 5.339], [0.18, 9.425, 4.2], [4.764, 5.872, 4.411], [12.12, 9.676, 13.061], [2.521, 10.842, 1.373], [5.284, 9.198, 14.193], [14.239, 9.632, 12.001], [5.157, 3.637, 13.102], [7.234, 1.193, 11.213], [0.006, 13.202, 3.05], [5.764, 9.49, 2.959], [4.169, 13.087, 3.982], [5.679, 4.0, 9.098], [2.474, 7.458, 2.258], [3.281, 1.383, 10.616], [5.551, 6.985, 11.296], [14.768, 1.078, 1.635], [3.092, 3.623, 1.619], [2.719, 6.499, 14.07], [9.57, 11.482, 15.045], [13.743, 4.187, 11.05], [13.917, 10.257, 0.741], [6.719, 11.046, 6.344], [2.21, 4.953, 10.612], [5.92, 6.142, 0.665]], "Te": [[11.266, 14.455, 5.504], [10.861, 8.036, 7.428], [1.278, 4.198, 3.594], [8.238, 10.698, 9.505], [3.111, 14.97, 1.03], [9.585, 11.245, 3.574], [4.567, 0.612, 7.054], [7.93, 1.487, 7.531], [1.58, 6.331, 6.798], [5.409, 1.459, 4.033], [7.908, 2.545, 4.968], [14.127, 3.456, 1.776], [3.344, 13.303, 7.822], [1.769, 13.163, 5.026], [14.945, 7.464, 8.634], [0.863, 9.867, 13.912], [8.555, 7.223, 8.726], [6.448, 2.047, 1.453], [9.062, 2.357, 14.313], [14.699, 4.476, 14.348], [1.348, 1.516, 4.489], [8.847, 0.104, 2.209], [10.637, 5.691, 3.317], [12.41, 11.789, 8.822], [11.109, 3.017, 12.572], [10.741, 2.4, 1.661], [10.451, 13.487, 11.771], [11.581, 9.297, 9.822], [8.697, 13.408, 8.814], [13.252, 6.701, 3.625], [5.747, 11.447, 12.92], [7.684, 4.678, 1.774], [6.178, 13.969, 10.694], [14.976, 2.024, 10.19], [11.185, 13.392, 2.805], [13.636, 13.054, 14.672], [5.637, 14.314, 0.149], [12.835, 10.34, 4.928], [12.99, 5.602, 9.032], [14.278, 14.323, 7.202], [10.501, 11.618, 6.256], [2.32, 9.618, 11.357], [10.904, 1.618, 7.98], [10.847, 3.605, 5.974], [2.005, 12.732, 14.887], [12.81, 14.989, 11.009], [1.059, 13.935, 9.212], [6.971, 12.893, 2.164], [9.594, 4.55, 10.823], [8.369, 7.852, 13.292], [9.311, 14.662, 14.515], [7.305, 6.522, 6.261], [14.472, 11.17, 7.051], [5.557, 10.799, 10.218], [7.17, 13.686, 6.447], [13.381, 0.537, 13.63], [12.279, 1.937, 4.2], [10.646, 6.86, 11.908], [8.871, 7.663, 4.379], [2.466, 2.382, 6.91], [9.489, 8.905, 0.359], [13.948, 2.105, 7.622], [3.782, 14.482, 12.068]]}}, "run_times": ["melt and quench on a learned NEP in LAMMPS, and an anneal on PET-MAD-S 1.6, 6 runs (100 atoms): 930 to 1,749 s each on 4 vCPUs (AMD EPYC).", "r²SCAN+rVV10 relaxation in VASP, 6 runs (100 atoms): 880 to 2,850 s each on 16 vCPUs (AMD EPYC, Intel Xeon).", "a step, with no result, 3 runs: 69 to 236 s each on 16 vCPUs (AMD EPYC, Intel Xeon).", "r²SCAN+rVV10 elastic constants in VASP, 5 runs (100 atoms): 1,141 to 2,037 s each on 16 vCPUs (AMD EPYC, Intel Xeon).", "HSE06 levels in VASP, 3 runs (100 atoms): 210 to 324 s each on 16 vCPUs (AMD EPYC, Intel Xeon).", "r²SCAN optical spectrum in VASP, 3 runs (100 atoms): 576 to 1,051 s each on 16 vCPUs (AMD EPYC, Intel Xeon)."]}